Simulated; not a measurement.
{"formula": "SrMoF5", "space_group": "C2/c", "property": "magnetic ordering temperature, exchange couplings and magnons", "method": {"name": "r²SCAN+U (U = 2.7 eV on Mo) fit to collinear orders' energies, with a classical Monte Carlo", "program": "The DFT code and UppASD 6.0.2", "known_error": "On oxides and fluorides with a U it was mostly too low, and came within a quarter of the measured ordering temperature for 7 of 9 in our first test but only 1 of 11 in a second, where it gave 0.1 to 2 times the measured one, and it was far too high for a ferromagnetic iodide."}, "notes": ["These values belong to the calculated collinear order, which may well not be the real one, and another order would have others.", "The couplings are from the energies of collinear orders, with the relaxed crystal held. 16 runs were made, in cells of up to 28 atoms. The k-meshes have 24 to 48 points.", "The magnons are from linear spin-wave theory without anisotropy.", "The Curie–Weiss temperature is much rougher than an ordering temperature, and can have the wrong sign where couplings compete.", "A coupling's neighbours are the number of such pairs that an atom of its first site has, on average.", "With the same couplings, quantum spins S would have mean-field and Curie–Weiss temperatures (S + 1)/S times as large as these classical ones.", "With a U the couplings and magnons may still be too strong. Classical spins order too low, which can hide that in the temperature.", "The remaining notes are on the crystal's structure and ground state.", "The gap in r²SCAN+U may be too narrow, but a U on Mo or W can also open a gap in a crystal that is really a metal.", "r²SCAN+U can choose the wrong magnetic order, or give one to a crystal that really has none."], "caution": "The crystal's structure or ground state is in some doubt; see the notes after the results.", "structure": {"cell": {"a": 6.599, "b": 9.137, "c": 8.836, "beta": 125.57}, "sites": [["Sr", "4e", 0, 0.1348, 0.25], ["Mo", "4c", 0.25, 0.25, 0], ["F", "4e", 0, 0.86, 0.25], ["F", "8f", -0.0503, 0.3067, 0.0043], ["F", "8f", 0.235, 0.0666, 0.1233]], "relaxed_in": "r²SCAN+U (U = 2.7 eV on Mo)", "starting_structure": "a calculated one from the Alexandria database"}, "values": {"neel_temperature_K": 0.81, "mean_field_temperature_K": 2.5, "curie_weiss_temperature_K": -2.1, "model_keeps_the_order": true, "magnon_bandwidth_meV": 0.48, "fastest_magnon_speed_km_per_s": 0.22, "slowest_magnon_speed_km_per_s": 0.05, "mean_spins_with_what_they_induce_μB": {"Mo": 3.0}, "chief_couplings": [{"pair": "Mo–Mo", "distance_Å": 3.67, "neighbours": 2, "spins": "opposed", "J_meV": -0.31}, {"pair": "Mo–Mo", "distance_Å": 5.64, "neighbours": 2, "spins": "parallel", "J_meV": 0.02}, {"pair": "Mo–Mo", "distance_Å": 5.64, "neighbours": 2, "spins": "parallel", "J_meV": 0.0}, {"pair": "Mo–Mo", "distance_Å": 6.36, "neighbours": 4, "spins": "opposed", "J_meV": 0.0}, {"pair": "Mo–Mo", "distance_Å": 6.6, "neighbours": 2, "spins": "parallel", "J_meV": 0.01}, {"pair": "Mo–Mo", "distance_Å": 6.88, "neighbours": 2, "spins": "opposed", "J_meV": 0.0}, {"pair": "Mo–Mo", "distance_Å": 7.33, "neighbours": 2, "spins": "parallel", "J_meV": 0.0}]}, "ground_state": {"method": "r²SCAN+U", "program": "dft", "energy_above_hull_meV_per_atom": 51, "magnetic_order": "antiferromagnetic"}, "notes_on_the_results": {"notes": ["They are fitted to E = −Σ J e·e over pairs of unit vectors, so a positive J favours parallel spins. There are 7 couplings, out to 7.3 Å, which take in those of longer bonds. The fit has no separate term for one bond within that reach, at 7.07 Å, so its coupling is either missing or taken in by others. The fit misses the energies by 0.00 meV per spin, where those energies span 0.66 meV per spin.", "All of one atom's couplings add up to: Mo +0.66 meV. In such a sum each counts as positive where it favours this order. In the model, parallel spins lie 0.60 meV per spin above this order, with the structure held.", "In the model this order is stable against every small turn, so no spiral, canting or other order lies lower.", "The remaining notes are on the crystal's structure and ground state.", "The crystal's relaxation moved far from the starting structure.", "Started from a learned potential's guess instead, DFT relaxes the crystal into another form, with space group C2/c and 13.50 Å³ per atom, which is 31 meV per atom lower, and which the energy above the hull doesn't count.", "Another structure of this formula, one built by analogy in space group C2/c too but with its atoms arranged differently, lies 26 meV per atom below the crystal."]}, "run_times": {"this_property": ["r²SCAN+U single point, 2 runs (14 atoms, 48 k-points, spin-polarised): 20 to 24 s each on 4 vCPUs (Intel Xeon).", "r²SCAN+U single point, 14 runs (28 atoms, 24 k-points, spin-polarised): 10 to 22 s each on 16 vCPUs (Intel Xeon), summing to 3.4 min.", "UppASD, classical Heisenberg Monte Carlo temperature scan with the model's ground state and spin waves (2 spins and 16 couplings per cell, supercells of some thousands of spins): 20 s on 16 vCPUs (AMD EPYC).", "Together these used 63 vCPU-minutes."]}}